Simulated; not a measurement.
{"formula": "SrLaMgNbO6", "space_group": "I-4", "property": "infrared spectrum", "method": {"name": "r²SCAN, from the harmonic vibrations at Γ and the Born charges", "program": "dft", "known_error": "In our tests of r²SCAN on 200 measured infrared and Raman lines of 41 crystals, half of the frequencies were within 1.6% and nine in ten within 7%, soft ones worst, but no intensity was compared with a measurement."}, "notes": ["By symmetry, the optical modes are 4A, seen in Raman spectra alone; and 7B + 8E, seen in both Raman and infrared spectra.", "Only a few kinds of bond are examined in naming a mode's motion, so it may also stretch others.", "An imaginary frequency means that in r²SCAN the crystal would distort along that vibration.", "The lines are at their harmonic, transverse frequencies, and a negative one is imaginary. Stability away from Γ wasn't calculated. Intensities are areas, averaged over directions and for a mole of the formula as it's written. A relative one has the largest as 100, and is null where symmetry forbids the line. Brackets give the direction of the field that is absorbed. Only the main shares of the kinetic energy are given.", "The remaining notes are on the crystal's structure and ground state.", "In a wide-gap oxide of Ti, V, Nb, Ta, Mo or W, the gap in r²SCAN is typically 0 to 15% below the measured edge of absorption, by our tests."], "structure": {"cell": {"a": 5.595, "c": 8.054}, "sites": [["Sr", "2a", 0, 0, 0], ["La", "2b", 0, 0, 0.5], ["Mg", "2c", 0, 0.5, 0.25], ["Nb", "2d", 0, 0.5, 0.75], ["O", "4f", 0, 0.5, 0.5041], ["O", "8g", 0.1883, 0.1996, 0.7405]], "relaxed_in": "r²SCAN", "starting_structure": "a calculated one from the Alexandria database"}, "values": {"infrared_active_lines": 15, "strongest_line_cm-1": null, "as_calculated_for_the_unstable_structure": {"strongest_line_cm-1": 300, "its_intensity_km_per_mol": 2500, "total_intensity_km_per_mol": 10415, "highest_polar_longitudinal_frequency_cm-1": 737, "lines": [{"frequency_cm-1": -85, "symmetry": "E (⊥ c)", "relative_intensity": 7, "raman_active": true, "kinetic_energy": "O 85%"}, {"frequency_cm-1": 128, "symmetry": "E (⊥ c)", "relative_intensity": 57, "raman_active": true, "kinetic_energy": "O 46%, La 34%"}, {"frequency_cm-1": 139, "symmetry": "E (⊥ c)", "relative_intensity": 3, "raman_active": true, "kinetic_energy": "Sr 68%, La 19%"}, {"frequency_cm-1": 143, "symmetry": "B (∥ c)", "relative_intensity": 2, "raman_active": true, "kinetic_energy": "La 53%, Sr 44%"}, {"frequency_cm-1": 171, "symmetry": "B (∥ c)", "relative_intensity": 25, "raman_active": true, "kinetic_energy": "Sr 36%, O 27%, Nb 19%"}, {"frequency_cm-1": 241, "symmetry": "E (⊥ c)", "relative_intensity": 21, "raman_active": true, "kinetic_energy": "O 87%"}, {"frequency_cm-1": 254, "symmetry": "A", "relative_intensity": null, "raman_active": true, "kinetic_energy": "O 100%"}, {"frequency_cm-1": 300, "symmetry": "E (⊥ c)", "relative_intensity": 100, "raman_active": true, "kinetic_energy": "O 51%, Nb 36%"}, {"frequency_cm-1": 316, "symmetry": "B (∥ c)", "relative_intensity": 79, "raman_active": true, "kinetic_energy": "O 55%, Nb 39%"}, {"frequency_cm-1": 321, "symmetry": "A", "relative_intensity": null, "raman_active": true, "kinetic_energy": "O 100%"}, {"frequency_cm-1": 369, "symmetry": "E (⊥ c)", "relative_intensity": 13, "raman_active": true, "kinetic_energy": "Mg 79%, Nb 16%", "motion": "stretches Mg–O"}, {"frequency_cm-1": 392, "symmetry": "B (∥ c)", "relative_intensity": 4, "raman_active": true, "kinetic_energy": "Mg 85%", "motion": "stretches Mg–O"}, {"frequency_cm-1": 423, "symmetry": "E (⊥ c)", "relative_intensity": 0, "raman_active": true, "kinetic_energy": "O 99%"}, {"frequency_cm-1": 430, "symmetry": "B (∥ c)", "relative_intensity": 0, "raman_active": true, "kinetic_energy": "O 100%"}, {"frequency_cm-1": 548, "symmetry": "B (∥ c)", "relative_intensity": 0, "raman_active": true, "kinetic_energy": "O 100%", "motion": "stretches Nb–O and Mg–O"}, {"frequency_cm-1": 562, "symmetry": "A", "relative_intensity": null, "raman_active": true, "kinetic_energy": "O 100%", "motion": "stretches Nb–O and Mg–O"}, {"frequency_cm-1": 574, "symmetry": "E (⊥ c)", "relative_intensity": 69, "raman_active": true, "kinetic_energy": "O 95%", "motion": "stretches Nb–O"}, {"frequency_cm-1": 610, "symmetry": "B (∥ c)", "relative_intensity": 36, "raman_active": true, "kinetic_energy": "O 94%", "motion": "stretches Nb–O and Mg–O"}, {"frequency_cm-1": 783, "symmetry": "A", "relative_intensity": null, "raman_active": true, "kinetic_energy": "O 100%", "motion": "stretches Nb–O and Mg–O"}]}}, "ground_state": {"method": "r²SCAN", "program": "dft", "energy_above_hull_meV_per_atom": 1, "magnetic_order": "none"}, "notes_on_the_results": {"notes": ["No line or strength counts as a value, since the structure is unstable.", "The Born charges, as means over directions and each element's atoms, are 2.52 for Sr, 4.32 for La, 2.55 for Mg, 6.02 for Nb and −2.57 for O. A line's dipole needn't follow from the mean Born charges, since their principal values run from −3.67 to −1.75 for O."]}, "run_times": {"this_property": ["r²SCAN DFPT Γ-point phonons, permittivity and Born charges with their ground state (10 atoms, 4×4×4 k-mesh, further k-points of its own for the field's response): 21 s on 16 vCPUs (AMD EPYC)."]}}